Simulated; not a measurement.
{"material": "amorphous SiO₂/largely crystalline HfO₂ with an oxide layer of 75% Mo and 25% P", "family": "dipole layers between amorphous silica and largely crystalline hafnia", "design": {"dopant": "Mo", "codopant": "P", "share": 25}, "added_cations_1e14_per_cm2": {"Mo": 5.44, "P": 1.81}, "method": "Learned potentials made this structure. NEP89 quenched the two films, and PET-MAD relaxed them, and then, with every mass set to 25 u, melted the middle of the stack at 5000 K, held it at 3200 K for 4.5 ps, cooled it to 1400 K in 9 ps and then to 100 K, and relaxed it. r²SCAN at 500 eV (PAW, Γ point, dipole correction) then relaxed it for up to 12 steps, towards 0.12 eV/Å. Atoms tagged 0 stayed where the potentials put them, and those tagged 2 moved as one body. The undoped stacks' and crystalline oxides' values were calculated beforehand in the DFT code, with the same PAW files. A threshold shift is the vacuum step of a blank, which is the same stack with a layer of HfO₂, less this stack's. In trials with P alone, no chain of bonds joined the silica to the hafnia in 3 of 16 cells. The shift of such a cell is that of two separate faces with the oxide between them, and not of a bonded gate stack.", "check_against_measurements": "This method missed its check: for six elements, differences between mean shifts were 0.32 V off, where 0.25 was allowed and predicting no change gives 0.44. That supports a large change's direction, and not its size. The other quantities are unchecked. No measured shift was compared for Mo. No measured shift was compared for P.", "limits": "There is no silicon channel, gate metal or fixed charge, and the layer was put at the interface by hand. The potentials have no explicit long-range electrostatics. PET-MAD's energies favour large dipoles more than r²SCAN's do, so it probably exaggerates differences between layers. The slab's free faces can set its gap. The melt's height is fixed by an assumed volume for each oxide, which the added thickness mostly repeats.", "note": "This is one small glass. Its step scatters from glass to glass by 0.6 to 1.2 V, depending on the layer, so only the mean of many is a prediction. A state's shares are as the DFT code divides it among the atoms, and another division would give other shares.", "zero_of_the_shifts": "The blank only adds HfO₂ to HfO₂, which should shift nothing, yet its vacuum step lies 0.26 ± 0.05 V from that of the stack with no layer, for an unknown cause. So the zero of these shifts is unsure by about that much, and those from the blank were mostly more negative than the measured ones. This layer's mean shift is negative from the blank and positive from the stack with no layer, so the calculation doesn't show which way it moves a threshold.", "r2SCAN": {"vacuum_step_hafnia_less_silica_eV": -1.616, "slab_gap_eV": 2.585, "highest_filled_state_shares": {"Si": 0.0, "O": 0.96, "Hf": 0.04, "Mo": 0.0, "P": 0.0}, "lowest_empty_state_shares": {"Si": 0.01, "O": 0.39, "Hf": 0.01, "Mo": 0.59, "P": 0.0}, "threshold_shift_V": -0.316, "largest_force_left_eV_per_angstrom": 0.109, "dopants": {"Mo": {"effective_coordination_number": 4.01, "oxygen_bond_angstrom": 1.79, "share_of_its_oxygens_on_Si": 0.24, "share_of_its_oxygens_on_Hf": 0.24}, "P": {"effective_coordination_number": 3.91, "oxygen_bond_angstrom": 1.536, "share_of_its_oxygens_on_Si": 0.0, "share_of_its_oxygens_on_Hf": 0.5}}, "Si_O_Si_bridges": 45, "oxygens_on_one_Si": 6, "O_O_bonds": 0}, "structure_from_the_learned_potentials": {"cell_angstrom": [10.5, 10.5, 31.0], "elements": "Si O O O O Si Si O O O Si O Si O O Si Si O Si Si O O O O O O O Si O O Si O O O O O O O Si O Si Si O O Si O Si O O O O Si O O O O Si O O O Si O O Si O O Si O O Si Si Si O Hf Hf O O O O O O O O Hf O Hf O O O O O Hf O Hf O Hf O O O O O Hf Hf O O Hf Hf O O O O O Hf Hf O O O O Hf Hf O O O O Hf Hf O O O O Hf Hf O O Hf Hf O Hf Hf O O O Hf O O O Mo O P Mo O O O O O O O O O O O O O O Mo Mo O P O O Mo O O O Mo", "tags": "0000010110110111001010101011001011000011011001010110110111100001101001002212221211111122212121211221211122121112221111221221121112222221122122111111111111111111111111111111111", "positions_angstrom": [[2.89, 8.423, 5.964], [7.888, 6.806, 6.312], [8.286, 2.009, 7.29], [9.665, 8.575, 5.816], [4.387, 8.602, 5.388], [8.981, 1.722, 12.797], [6.776, 9.222, 8.845], [4.066, 3.302, 10.012], [0.341, 5.346, 13.271], [8.072, 8.752, 7.982], [9.987, 8.659, 11.196], [10.326, 5.078, 10.718], [1.938, 3.24, 7.031], [7.181, 0.013, 9.716], [7.094, 7.601, 15.919], [9.287, 6.065, 10.002], [1.843, 8.073, 8.505], [3.144, 2.26, 6.551], [7.241, 7.574, 11.263], [1.388, 6.0, 6.506], [6.126, 2.086, 10.733], [4.971, 0.527, 5.799], [0.721, 8.291, 12.206], [1.742, 9.541, 5.607], [7.928, 6.148, 10.92], [8.966, 5.626, 8.5], [9.98, 7.542, 10.006], [10.183, 5.846, 14.673], [0.643, 9.047, 7.964], [0.4, 2.81, 6.727], [0.274, 1.117, 10.341], [2.182, 4.626, 6.268], [3.478, 8.423, 12.28], [8.673, 5.242, 14.815], [7.006, 9.18, 5.554], [5.868, 2.868, 6.243], [1.496, 6.551, 8.037], [10.315, 5.756, 6.208], [2.156, 7.836, 11.566], [6.466, 8.048, 9.908], [8.16, 8.385, 6.387], [6.65, 0.624, 11.127], [7.78, 0.776, 12.244], [10.125, 0.452, 6.336], [8.85, 5.644, 6.877], [1.867, 1.512, 10.324], [0.329, 9.528, 6.426], [2.232, 8.313, 10.027], [4.987, 1.571, 8.302], [10.024, 1.94, 11.544], [2.162, 6.239, 11.631], [9.874, 1.693, 7.308], [10.378, 10.092, 10.644], [5.464, 10.149, 11.669], [2.157, 7.042, 5.528], [6.071, 7.637, 12.381], [5.025, 8.869, 12.547], [1.879, 3.782, 11.417], [8.465, 8.554, 11.779], [5.635, 9.435, 7.719], [4.702, 1.822, 6.71], [6.578, 3.609, 8.605], [3.113, 8.473, 7.581], [1.028, 5.096, 11.804], [0.258, 0.712, 16.746], [1.97, 3.516, 8.616], [2.463, 3.03, 10.096], [10.328, 1.296, 8.793], [8.047, 4.34, 6.413], [5.446, 2.693, 9.408], [7.188, 3.207, 7.135], [5.518, 9.542, 6.105], [3.544, 2.057, 23.784], [0.043, 0.586, 25.177], [1.711, 7.318, 20.284], [7.039, 2.056, 23.788], [5.288, 4.544, 25.554], [5.294, 6.985, 25.604], [5.227, 8.721, 21.829], [5.295, 9.793, 25.55], [8.521, 9.939, 16.168], [8.863, 6.003, 21.803], [8.79, 8.723, 21.91], [3.597, 10.01, 21.59], [1.866, 0.733, 21.291], [0.004, 4.782, 21.493], [0.04, 4.584, 23.597], [0.038, 7.308, 23.791], [0.048, 9.835, 23.592], [4.868, 8.52, 18.175], [1.796, 9.79, 25.548], [5.572, 7.1, 19.858], [3.54, 4.585, 23.598], [3.613, 4.896, 21.499], [0.041, 2.059, 23.79], [7.184, 4.808, 21.493], [0.05, 6.134, 19.922], [3.541, 7.305, 23.794], [8.789, 4.544, 25.552], [8.795, 3.409, 21.917], [7.046, 7.304, 23.785], [1.754, 2.403, 20.152], [8.87, 7.406, 20.213], [3.566, 6.447, 20.106], [1.795, 1.732, 25.6], [3.544, 0.586, 25.175], [5.456, 2.35, 20.073], [8.787, 6.988, 25.611], [7.318, 6.105, 19.869], [2.026, 6.826, 18.01], [7.0, 0.954, 19.93], [3.547, 9.83, 23.593], [7.042, 5.838, 25.181], [8.79, 3.174, 24.079], [5.386, 3.45, 21.878], [1.809, 8.663, 21.983], [3.059, 9.059, 19.86], [2.08, 10.21, 14.07], [7.04, 0.588, 25.179], [8.791, 8.424, 24.076], [5.098, 0.8, 21.511], [1.789, 4.54, 25.552], [8.795, 9.797, 25.544], [5.439, 5.938, 21.568], [8.715, 2.116, 19.993], [1.791, 8.421, 24.076], [7.061, 8.605, 19.992], [8.952, 0.708, 21.44], [3.532, 3.343, 20.125], [5.289, 1.737, 25.607], [5.29, 3.176, 24.079], [5.294, 8.422, 24.077], [1.785, 6.983, 25.606], [7.042, 9.834, 23.596], [0.036, 5.836, 25.182], [6.994, 10.028, 21.39], [1.738, 3.437, 21.949], [1.792, 3.174, 24.077], [3.538, 5.836, 25.184], [1.779, 5.917, 21.755], [8.789, 1.737, 25.606], [7.042, 4.582, 23.597], [0.086, 10.018, 21.456], [9.881, 3.089, 15.924], [6.001, 4.255, 13.702], [7.348, 2.239, 15.401], [2.132, 5.379, 17.075], [4.533, 0.637, 18.99], [5.296, 4.571, 17.37], [3.712, 9.815, 18.244], [0.08, 8.642, 20.061], [8.353, 3.196, 13.174], [8.952, 7.712, 17.984], [0.055, 0.68, 19.312], [4.934, 9.299, 14.108], [1.689, 4.17, 18.163], [7.175, 3.458, 19.946], [8.603, 1.819, 17.846], [3.873, 4.834, 16.596], [5.384, 5.787, 18.265], [9.899, 7.409, 15.071], [3.664, 10.297, 16.44], [0.836, 5.378, 15.778], [2.664, 7.763, 15.298], [7.355, 3.903, 14.61], [9.09, 1.62, 16.123], [5.219, 3.244, 18.093], [0.966, 0.446, 18.054], [1.645, 9.572, 17.916], [2.146, 1.413, 18.325], [3.239, 9.33, 14.914], [10.469, 3.289, 20.001], [6.38, 4.569, 16.296], [9.486, 1.112, 14.202], [8.625, 8.185, 16.303]]}, "structure_after_r2SCAN": {"cell_angstrom": [10.5, 10.5, 31.0], "elements": "Si O O O O Si Si O O O Si O Si O O Si Si O Si Si O O O O O O O Si O O Si O O O O O O O Si O Si Si O O Si O Si O O O O Si O O O O Si O O O Si O O Si O O Si O O Si Si Si O Hf Hf O O O O O O O O Hf O Hf O O O O O Hf O Hf O Hf O O O O O Hf Hf O O Hf Hf O O O O O Hf Hf O O O O Hf Hf O O O O Hf Hf O O O O Hf Hf O O Hf Hf O Hf Hf O O O Hf O O O Mo O P Mo O O O O O O O O O O O O O O Mo Mo O P O O Mo O O O Mo", "tags": "0000010110110111001010101011001011000011011001010110110111100001101001002212221211111122212121211221211122121112221111221221121112222221122122111111111111111111111111111111111", "positions_angstrom": [[2.89, 8.423, 5.964], [7.888, 6.806, 6.312], [8.286, 2.009, 7.29], [9.665, 8.575, 5.816], [4.387, 8.602, 5.388], [9.111, 1.668, 12.726], [6.776, 9.222, 8.845], [4.096, 3.324, 9.98], [0.525, 5.307, 13.208], [8.072, 8.752, 7.982], [10.078, 8.613, 11.176], [10.396, 5.022, 10.673], [1.938, 3.24, 7.031], [7.199, 0.022, 9.688], [7.38, 7.593, 15.828], [9.354, 6.03, 9.99], [1.843, 8.073, 8.505], [3.144, 2.26, 6.551], [7.321, 7.552, 11.239], [1.388, 6.0, 6.506], [6.116, 2.064, 10.737], [4.971, 0.527, 5.799], [0.803, 8.212, 12.186], [1.742, 9.541, 5.607], [8.009, 6.127, 10.919], [8.966, 5.626, 8.5], [10.065, 7.497, 9.988], [10.434, 5.777, 14.635], [0.643, 9.047, 7.964], [0.4, 2.81, 6.727], [0.369, 1.056, 10.288], [2.182, 4.626, 6.268], [3.567, 8.34, 12.256], [8.934, 5.178, 14.799], [7.006, 9.18, 5.554], [5.868, 2.868, 6.243], [1.496, 6.551, 8.037], [10.315, 5.756, 6.208], [2.236, 7.785, 11.521], [6.51, 8.038, 9.908], [8.16, 8.385, 6.387], [6.692, 0.616, 11.109], [7.854, 0.783, 12.189], [10.125, 0.452, 6.336], [8.85, 5.644, 6.877], [1.962, 1.45, 10.239], [0.329, 9.528, 6.426], [2.285, 8.334, 10.009], [4.987, 1.571, 8.302], [10.149, 1.877, 11.489], [2.253, 6.186, 11.48], [9.874, 1.693, 7.308], [10.504, 10.03, 10.609], [5.538, 10.1, 11.648], [2.157, 7.042, 5.528], [6.166, 7.579, 12.368], [5.114, 8.804, 12.508], [1.94, 3.701, 11.398], [8.548, 8.54, 11.738], [5.635, 9.435, 7.719], [4.702, 1.822, 6.71], [6.578, 3.609, 8.605], [3.113, 8.473, 7.581], [1.128, 5.046, 11.725], [0.616, 0.673, 16.605], [1.97, 3.516, 8.616], [2.512, 2.99, 10.057], [10.328, 1.296, 8.793], [8.047, 4.34, 6.413], [5.465, 2.686, 9.403], [7.188, 3.207, 7.135], [5.518, 9.542, 6.105], [3.89, 1.967, 23.631], [0.389, 0.496, 25.024], [2.037, 7.227, 20.148], [7.385, 1.966, 23.636], [5.634, 4.454, 25.401], [5.64, 6.895, 25.452], [5.555, 8.628, 21.662], [5.641, 9.703, 25.398], [8.859, 9.9, 16.117], [9.198, 5.91, 21.658], [9.119, 8.636, 21.766], [3.935, 9.938, 21.444], [2.207, 0.653, 21.138], [0.34, 4.69, 21.343], [0.386, 4.494, 23.444], [0.384, 7.218, 23.639], [0.395, 9.746, 23.44], [5.152, 8.414, 18.001], [2.142, 9.701, 25.395], [5.897, 7.05, 19.756], [3.887, 4.495, 23.446], [3.949, 4.819, 21.359], [0.387, 1.969, 23.638], [7.511, 4.72, 21.336], [0.382, 6.041, 19.774], [3.888, 7.216, 23.642], [9.135, 4.454, 25.4], [9.128, 3.316, 21.762], [7.392, 7.214, 23.633], [2.1, 2.33, 19.993], [9.198, 7.317, 20.082], [3.898, 6.399, 20.009], [2.142, 1.642, 25.448], [3.89, 0.496, 25.023], [5.792, 2.265, 19.92], [9.134, 6.898, 25.459], [7.635, 6.037, 19.732], [2.357, 6.699, 17.911], [7.344, 0.879, 19.798], [3.894, 9.74, 23.441], [7.388, 5.748, 25.028], [9.136, 3.084, 23.926], [5.732, 3.365, 21.726], [2.159, 8.58, 21.836], [3.366, 8.994, 19.714], [2.146, 10.075, 14.022], [7.386, 0.498, 25.027], [9.137, 8.334, 23.924], [5.438, 0.72, 21.366], [2.135, 4.45, 25.4], [9.142, 9.707, 25.392], [5.776, 5.855, 21.438], [9.046, 2.037, 19.856], [2.137, 8.332, 23.924], [7.395, 8.544, 19.841], [9.298, 0.615, 21.292], [3.875, 3.262, 19.989], [5.635, 1.647, 25.454], [5.637, 3.086, 23.926], [5.64, 8.332, 23.925], [2.131, 6.893, 25.454], [7.388, 9.744, 23.443], [0.383, 5.746, 25.03], [7.338, 9.952, 21.244], [2.079, 3.348, 21.792], [2.138, 3.084, 23.924], [3.885, 5.746, 25.031], [2.103, 5.827, 21.617], [9.136, 1.647, 25.453], [7.389, 4.492, 23.445], [0.431, 9.935, 21.312], [10.194, 2.983, 15.744], [6.231, 4.201, 13.697], [7.622, 2.183, 15.362], [2.44, 5.268, 16.956], [4.92, 0.524, 18.823], [5.579, 4.505, 17.266], [4.024, 9.725, 18.109], [0.411, 8.554, 19.932], [8.579, 3.158, 13.118], [9.257, 7.625, 17.883], [0.383, 0.584, 19.157], [5.045, 9.244, 14.059], [2.054, 4.029, 18.04], [7.503, 3.378, 19.778], [8.937, 1.754, 17.726], [4.188, 4.777, 16.445], [5.641, 5.686, 18.199], [10.182, 7.349, 15.01], [3.868, 10.22, 16.314], [1.11, 5.275, 15.692], [2.798, 7.658, 15.24], [7.605, 3.848, 14.579], [9.394, 1.526, 16.001], [5.5, 3.152, 17.936], [1.298, 0.336, 17.911], [1.932, 9.446, 17.776], [2.513, 1.257, 18.212], [3.346, 9.228, 14.839], [10.811, 3.198, 19.859], [6.709, 4.551, 16.247], [9.644, 0.994, 14.089], [8.921, 8.14, 16.222]]}, "run_times": ["melt and quench of 2 cells with the learned potential PET-MAD, 64 runs (175 atoms): 2,249 to 5,786 s each on 4 vCPUs (AMD EPYC, Intel Xeon).", "r²SCAN relaxation, 127 runs (175 atoms): 171 to 1,363 s each on 16 vCPUs (AMD EPYC, Intel Xeon).", "HSE06 single point, 3 runs (175 atoms): 626 to 751 s each on 16 vCPUs (AMD EPYC).", "r²SCAN relaxation (175 atoms): 1,046 s on 16 vCPUs (Intel Xeon)."]}